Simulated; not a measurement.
{"formula": "LaAg2CuF8", "space_group": "P-1", "property": "relaxed structure and formation energy", "method": {"name": "r²SCAN+U (U = 3 eV on Cu)", "program": "dft", "known_error": "On oxides, oxysalts and halides of mono- and divalent Cu in our tests, each left out of the fit of its elements' energies, it missed measured formation enthalpies by 0.02 eV per atom on average. Its competing phases and elements may have used any of our builds. Put on one zero, their energies agreed within 0.13 meV per atom in nine of ten, but about one magnetic run in fifty ended in another state."}, "notes": ["A learned potential took the relaxation's first steps, and DFT finished it. No distortion of lower symmetry was looked for, except any that an order of spins or orbitals brings, so the crystal may be unstable against one.", "The hull is built from a list of measured and predicted phases of these elements, in the same method. Most of those were relaxed by a learned potential and then loosely by DFT, which in a few left the potential's cell as it was.", "The energies of the metals with a U, and of O₂, F₂ and Cl₂, each have a shift that is fitted to measured formation enthalpies.", "The states at the Fermi level are averaged over about 0.1 eV.", "A label such as F1 counts that element's sites, in the structure's order.", "The formation energy is relative to fcc Ag, double hcp La, Cu's fitted energy and F₂'s fitted energy.", "Our list of phases has no other structure of this formula, so none was compared.", "r²SCAN+U can choose the wrong magnetic order, or give one to a crystal that really has none."], "caution": "Some of these results are doubtful; see the notes after them.", "structure": {"cell": {"a": 4.086, "b": 5.289, "c": 8.054, "alpha": 88.92, "beta": 89.72, "gamma": 87.11}, "sites": [["Ag", "2i", 0.4648, 0.49, 0.2727], ["La", "1a", 0, 0, 0], ["Cu", "1b", 0, 0, 0.5], ["F", "2i", 0.0416, 0.3519, 0.8133], ["F", "2i", 0.0477, 0.137, 0.287], ["F", "2i", 0.3668, 0.7597, 0.4735], ["F", "2i", 0.5001, 0.7672, 0.9425]], "relaxed_in": "r²SCAN+U (U = 3 eV on Cu)", "before_relaxation": {"source": "a calculated one from the Alexandria database", "space_group": "P-1", "cell": {"a": 4.121, "b": 5.452, "c": 8.169, "alpha": 88.12, "beta": 89.57, "gamma": 87.26}, "sites": [["Ag", "2i", 0.4725, 0.4879, 0.2719], ["La", "1a", 0, 0, 0], ["Cu", "1b", 0, 0, 0.5], ["F", "2i", 0.0398, 0.3446, 0.819], ["F", "2i", 0.0433, 0.1383, 0.2904], ["F", "2i", 0.3443, 0.7631, 0.4649], ["F", "2i", 0.4981, 0.7799, 0.9383]]}}, "values": {"formation_energy_eV_per_atom": -2.437, "energy_above_hull_meV_per_atom": 76, "band_gap_eV": 0.0, "states_at_fermi_level_per_eV_per_atom": 0.4, "unenhanced_sommerfeld_coefficient_mJ_per_K2_per_mol_of_atoms": 0.94, "density_g_per_cm3": 5.45, "volume_Å3_per_atom": 14.48, "magnetic_order": "ferrimagnetic", "kind_of_order_is_decided_in_this_method": false, "net_moment_μB_per_formula_unit": 0.0, "dimensions_of_bonding": 3, "is_polar": false, "nearest_neighbours_Å": {"Cu–F": 1.86, "Ag–F": 2.2, "La–F": 2.38}, "neighbours": {"Ag": "6 F at 2.20 to 2.59 Å [2 more F at 2.95 to 3.02 Å]", "La": "8 F (4 at 2.38, 2 at 2.45 and 2 at 2.49 Å) [LaF₈ cube]", "Cu": "4 F (2 at 1.86 and 2 at 1.93 Å) [CuF₄ square, angles 87 to 93°]", "F1": "2 Ag at 2.30 and 2.32 Å and 1 La at 2.38 Å", "F2": "1 Cu at 1.86 Å, 1 La at 2.45 Å and 1 Ag at 2.59 Å", "F3": "1 Cu at 1.93 Å and 2 Ag at 2.20 and 2.49 Å", "F4": "1 Ag at 2.22 Å and 2 La at 2.38 and 2.49 Å"}, "shortest_distances_of_other_pairs_Å": {"Ag–Ag": 3.68, "Ag–Cu": 3.72, "Ag–La": 3.87}, "lowest_mixture_of_other_formulas": [{"formula": "LaF3", "space_group": "P-3c1", "share_of_atoms": 0.333, "formation_energy_eV_per_atom": -4.524, "structure_is_from": "the Materials Project"}, {"formula": "Ag2CuF4", "space_group": "P2_1/c", "share_of_atoms": 0.292, "formation_energy_eV_per_atom": -1.491, "structure_is_from": "our own calculations"}, {"formula": "AgF2", "space_group": "Pbca", "share_of_atoms": 0.25, "formation_energy_eV_per_atom": -1.342, "structure_is_from": "the Materials Project"}, {"formula": "CuF2", "space_group": "P2_1/c", "share_of_atoms": 0.125, "formation_energy_eV_per_atom": -1.878, "structure_is_from": "the Materials Project"}], "energy_above_that_mixture_meV_per_atom": 76}, "notes_on_the_results": {"notes": ["Another order lies about as low in the rougher runs, and the net moment is small, so the kind of order isn't decided.", "Through its 6 F, Ag shares edges with 1 Ag and 1 La, and corners with 2 Ag (Ag–F–Ag 124°), 3 La and 3 Cu. Through its 8 F, La shares edges with 2 Ag and 2 La, and corners with 6 Ag and 2 Cu. Through its 4 F, Cu shares corners with 6 Ag and 2 La.", "Occupations of the d shells' natural orbitals, out of 1 for each spin, with U = 3 eV on Cu: Cu, majority 1.00 × 2, 0.99 × 2, 0.98 and minority 1.00 × 2, 0.99, 0.98, 0.25.", "The electrons with a U may settle in several states, and this is the lowest that a search found in this cell.", "Its Fermi level lies about 0.2 eV below a gap of about 1.7 eV, with 1 hole between them for every 12 atoms.", "The crystal comes out as a metal with its U, which suits insulators: a U favours moments, and an order of charges or orbitals that would open a gap can be missed."]}, "run_times": {"relaxation_and_ground_state": ["The learned potential PET-MAD, first guess at the structure, which DFT may not use (12 atoms): 10 s on 4 vCPUs (Intel Xeon).", "r²SCAN+U single point (12 atoms, 48 k-points, spin-polarised): 19 s on 4 vCPUs (AMD EPYC).", "r²SCAN+U search for the lowest filling of the orbitals, 2 runs (12 atoms, 18 k-points, spin-polarised, light settings): 16 to 21 s each on 4 vCPUs (AMD EPYC).", "r²SCAN+U single point, 4 runs (12 atoms): from 10 s (30 k-points, spin-polarised, light settings) to 18 s (48 k-points, spin-polarised) on 4 vCPUs (AMD EPYC), summing to 57 s.", "r²SCAN+U single point, 22 runs (spin-polarised): from 11 s (12 atoms, 140 k-points, light settings) to 64 s (24 atoms, 252 k-points) on 16 vCPUs (AMD EPYC), summing to 7.8 min.", "r²SCAN+U relaxation (12 atoms, 216 k-points, spin-polarised, 7 steps): 44 s on 16 vCPUs (AMD EPYC).", "r²SCAN+U single point with band energies, 2 runs (12 atoms, 504 k-points, spin-polarised): 34 s (bands at 68 k-points) and 48 s (bands at 564 k-points) on 16 vCPUs (AMD EPYC).", "Together these used 2.8 vCPU-hours."]}}